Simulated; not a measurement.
{"formula": "Mg4NiRh", "space_group": "I422", "property": "plasma frequency and Fermi velocity", "method": {"name": "r²SCAN", "program": "The DFT code and BoltzTraP2 26.3.1", "known_error": "In our tests on 28 metals, its plasma frequencies missed the measured ones by 13% in the median and were mostly too high, most of all in the magnets Fe and FeSn, at 1.7 and 2.6 times the measured."}, "notes": ["BoltzTraP2 interpolated the bands from 1183 irreducible k-points. The sums over the Fermi surface are at 300 K, without spin–orbit coupling. The plasma frequency is Drude's, unscreened. All electrons are taken to have one mean free path λ, which isn't calculated. Correlations that make electrons heavier are left out."], "structure": {"cell": {"a": 6.177, "c": 5.534}, "sites": [["Mg", "8j", 0.3182, 0.8182, 0.25], ["Ni", "2a", 0, 0, 0], ["Rh", "2b", 0, 0, 0.5]], "relaxed_in": "r²SCAN", "starting_structure": "a calculated one, made by putting other elements into a structure from the Materials Project or the Crystallography Open Database and relaxing it with the learned potential PET-OMat"}, "values": {"plasma_frequency_eV": 5.71, "rms_fermi_velocity_1e5_m_per_s": 7.88, "resistivity_times_mean_free_path_1e-16_ohm_m2": 12.2, "lowest_plasma_frequency_eV": 4.52, "highest_plasma_frequency_eV": 6.22, "resistivity_times_mean_free_path_along_best_axis_1e-16_ohm_m2": 10.4, "resistivity_times_mean_free_path_along_worst_axis_1e-16_ohm_m2": 18.6}, "ground_state": {"method": "r²SCAN", "program": "dft", "energy_above_hull_meV_per_atom": 16, "magnetic_order": "none"}, "notes_on_the_results": {"notes": ["The plasma frequency is 6.22 eV in the ab plane and 4.52 along c, with a root mean square of 5.71. On their own k-mesh, these sums have 0.35 states per eV and atom at the Fermi level.", "The resistivity times λ is 10.4 × 10⁻¹⁶ Ω m² in the ab plane and 18.6 along c, with a harmonic mean of 12.2."]}, "run_times": {"this_property": ["r²SCAN single point with band energies, 5 runs (6 atoms, 8×8×8 k-mesh): from 16 s (bands at 75 k-points) to 34 s (bands at 320 k-points) on 4 vCPUs (AMD EPYC), summing to 2.3 min.", "r²SCAN single point with band energies, 2 runs (6 atoms, 8×8×8 k-mesh): 12 s (bands at 453 k-points) and 17 s (bands at 1,183 k-points) on 16 vCPUs (AMD EPYC).", "BoltzTraP2, band interpolation and Boltzmann transport, 4 runs (6 atoms, 4 bands): from 9 s (75 irreducible k-points) to 14 s (1,183 irreducible k-points) on 4 vCPUs (AMD EPYC), summing to 41 s.", "Together these used 20 vCPU-minutes."]}}